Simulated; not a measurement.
{"formula": "Y4Al2O9", "space_group": "P2_1/c", "property": "point defect", "of": {"defect": "Y vacancy", "site": ["Y", "4e", 0.4092, 0.6326, 0.0587]}, "method": {"name": "r²SCAN supercell at one k-point, searched from several starting structures in PBEsol, corrected for its size, and set against HSE06's band edges", "program": "VASP 6.6.1, with our DFT code for the band edges and the permittivity, our DFT code for the search for higher spins, and pydefect 0.10.1 for the correction", "known_error": "This sort of defect wasn't checked systematically, but donors' levels deeper than 0.1 eV were 0.4 eV from measured ones on average, and anion vacancies' 0.6 eV; formation energies were 0.5 eV off for Schottky and Frenkel pairs, nearly all in halides, and a like calculation of neutral oxygen vacancies was 0.8 eV off."}, "notes": ["The remaining notes are on the crystal's structure and ground state.", "The gap in r²SCAN is typically 20 to 30% too narrow, by our tests."], "caution": "Some of these results are doubtful; see the notes after them.", "structure": {"cell": {"a": 7.347, "b": 10.415, "c": 11.135, "beta": 108.35}, "sites": [["Y", "4e", 0.0852, 0.117, 0.4117], ["Y", "4e", 0.2321, 0.6118, 0.7131], ["Y", "4e", 0.2764, 0.0941, 0.8051], ["Y", "4e", 0.4092, 0.6326, 0.0587], ["Al", "4e", 0.0883, 0.6801, 0.3842], ["Al", "4e", 0.4551, 0.1748, 0.1243], ["O", "4e", 0.0258, 0.5244, 0.3293], ["O", "4e", 0.0332, 0.2286, 0.7477], ["O", "4e", 0.1134, 0.7366, 0.5366], ["O", "4e", 0.1891, 0.0033, 0.6064], ["O", "4e", 0.3185, 0.7228, 0.3824], ["O", "4e", 0.3218, 0.2366, 0.9779], ["O", "4e", 0.3334, 0.0002, 0.3911], ["O", "4e", 0.4329, 0.0104, 0.1414], ["O", "4e", 0.4759, 0.2418, 0.7659]], "relaxed_in": "r²SCAN", "starting_structure": "a calculated one from the Materials Project"}, "values": {"host_band_gap_eV": 6.13, "stable_charges": null, "transition_levels": [{"charges": "+3/+2", "above_valence_band_eV": null, "below_conduction_band_eV": null}, {"charges": "+2/+1", "above_valence_band_eV": null, "below_conduction_band_eV": null}, {"charges": "+1/0", "above_valence_band_eV": 1.39, "below_conduction_band_eV": 4.73}, {"charges": "0/-2", "above_valence_band_eV": 1.6, "below_conduction_band_eV": 4.53}, {"charges": "-2/-3", "above_valence_band_eV": 1.89, "below_conduction_band_eV": 4.23}], "formation_energy_with_fermi_level_at_valence_band_top_eV": {"+3": null, "+2": null, "+1": 4.64, "0": 6.03, "-2": 9.23, "-3": 11.12}, "formation_energy_with_fermi_level_in_mid_gap_eV": 1.93, "growth_for_these_energies": {"favours_the_defect": "most", "chemical_potentials_from_elements_at_0_K_eV": {"Y": -8.03}, "in_equilibrium_with": ["the phases into which the crystal would decompose, in its place", "O₂ gas at 1000 K and 1 bar", "solid Y₂O₃ from the Materials Project"]}, "opposite_growth": {"chemical_potentials_from_elements_at_0_K_eV": {"Y": -1.36}, "in_equilibrium_with": ["the phases into which the crystal would decompose, in its place", "solid Y₂O₃ from the Materials Project", "solid YAlO₃ from the Materials Project", "solid YAl₂ from the Materials Project"], "adds_to_formation_energy_eV": 6.67}, "unpaired_electrons": {"+3": 2, "+2": 1, "+1": 0, "0": 1, "-2": 1, "-3": 0}, "capture_of_a_carrier": {"charge_before": -2, "captures": "electron", "zero_phonon_line_eV": 4.23, "relaxation_energy_eV": null, "mean_phonon_energy_meV": null, "huang_rhys_factor": null, "classical_barrier_to_nonradiative_capture_eV": null, "emission_peak_if_radiative_eV": null, "emission_width_at_300_K_eV": null}}, "ground_state": {"method": "r²SCAN", "program": "our DFT code", "energy_above_hull_meV_per_atom": 22, "magnetic_order": "none"}, "notes_on_the_results": {"notes": ["Charges from +3 to −3 were calculated, in a supercell of 120 atoms whose images lie 11.2 Å apart. There, at one mean-value k-point, away from Γ, VASP relaxed 70 defect structures with PBEsol, and then, with r²SCAN, the best at each charge that the defect held. A relaxation stops, often at its first step in the second functional, once it is predicted to gain under 4 meV more in the first or 8 meV in the second, and that gain is counted. One that runs out of steps may have up to 50 meV left. The size correction (after Kumagai and Oba) uses a static permittivity of 12.4 to 14.3 by axis. Of three sites it is on the one that is lowest at a charge of −3, by 0.60 and 1.06 eV in PBEsol. Its other charges were started only there, and on another site its levels may differ. Of the four sites that Y has, only three were calculated.", "Aligned by the mean electrostatic potential, HSE06's valence-band top lies 0.77 eV below r²SCAN's, and its conduction-band bottom 0.21 eV above r²SCAN's, whose gap is 5.14 eV with the supercell's settings. Unless it is said below, a deep level stays put while those edges move, so its depth changes by that edge's shift.", "The level (0/−2) takes more than one electron at once, but the energy at a charge of −1 isn't settled, so a negative U isn't shown.", "At a charge of −3, its 7 nearest O (at first 2.25 to 2.54 Å away) move by 0.2 to 0.4 Å outwards. At a charge of −2, with one unpaired electron and 72% of the atoms' spin on one O, its 7 nearest O (at first 2.25 to 2.54 Å away) move by 0.1 to 0.4 Å outwards. At a charge of 0, with one unpaired electron and 88% of the atoms' spin on two O, one O atom nearby moves 1.9 Å, and then has 1 O at 1.37 Å. At a charge of +1, one O atom nearby moves 2.2 Å, into the empty site, and then has 2 O at 1.47 to 1.50 Å. At a charge of +2, with one unpaired electron and 65% of the atoms' spin on four O, one O atom nearby moves 2.1 Å, into the empty site, and then has 2 O at 1.40 to 1.44 Å.", "These energies put the crystal 22 meV per atom above its competing phases of other formulas, which is within the functional's error, so it is taken as level with them, which narrows the chemical potentials' range or fixes them.", "Where a closed shell's last filled and first empty orbitals lay close in energy and were at least partly localised, our DFT code relaxed it in r²SCAN both without spin and as a triplet. For the charge of +3, where they lay 0.04 eV apart, the triplet was then relaxed in VASP too, and there it lies 0.27 eV lower than the closed shell, and so takes its place. No state with opposed spins and no net moment was sought.", "At a charge of −2 the defect can capture an electron from the conduction-band bottom, which frees 4.23 eV. The energy that the atoms then give to phonons is too sensitive to the small forces that were left on the initial structure, so it isn't given, and nor is what follows from it. Any error in HSE06's gap passes into these energies. The electron is taken from its band's edge, though by this method it first traps itself in this crystal, by perhaps 0.42 eV, which would lower the zero-phonon line by as much.", "At a charge of +3 and +1 at least one starting structure didn't settle, or rearranged the whole cell, and is left out. At a charge of −1 or above, the vacancy's holes can bond the anions around it in many ways. So further starting structures brought those anions together, or moved one towards the empty site. The most promising new structures, if any, were also relaxed in r²SCAN, and count where it finds them clearly lower. A still lower one isn't ruled out.", "This method gives each carrier all of its band edge's move from r²SCAN to HSE06, or none of it, though a carrier may really take a part. Carriers that several atoms near the defect share are given none, which may leave the calculated state too low at a charge of +3, +2 and −1. So the energy at a charge of +3, +2 or −1 turns on that, and isn't settled. That leaves the list of stable charges and the levels (+3/+2) and (+2/+1) unsettled.", "These numbers aren't settled, and are only for information. The charges that came out stable are +3, +2, +1, 0, −2 and −3. With the Fermi level at the valence-band top, the formation energy came out at 3.22 eV at a charge of +3, 3.73 eV at +2 and 7.81 eV at −1. Counted from the valence-band top, the runs put the level (+3/+2) at 0.52 eV and the level (+2/+1) at 0.90 eV.", "O₂ is taken as no richer than at 1000 K and 1 bar, and all else is at 0 K. With the Fermi level less than 2.42 eV below the conduction-band bottom its energy is below zero, so it would form until it had pushed the Fermi level back.", "By this method, the last hole at a charge of +3 and +2 is bound hardly more deeply, if at all, than one that traps itself in the perfect crystal, which gains 0.97 eV with its self-interaction avoided. So it may belong or pass to the host, and those charges may not be stable. Its structure at a charge of +3 isn't described here, and may differ by bonds that are broken or made. Only the nearest neighbours are listed, so longer bonds may be left out. HSE06 often makes so wide a gap too narrow, by a few tenths of an eV or, in the widest, by over 2 eV, so levels may lie further from one edge or both than is given, and one just inside the true gap may be missed. The edges' error also passes into the formation energies of charged states, and of those with a shallow or localised carrier.", "Another form of this crystal is 2 meV per atom lower, so this one may be unstable to a distortion that this supercell can't hold."]}, "run_times": {"this_property": ["Our DFT code, r²SCAN single point (60 atoms, 12 k-points): 17 s on 16 vCPUs (AMD EPYC).", "Our DFT code, HSE06 single point with band energies (60 atoms, 6 k-points, bands at 1 k-point): 2.3 min on 32 vCPUs (AMD EPYC).", "Our DFT code, r²SCAN single point with band energies (60 atoms, 36 k-points, bands at 4 k-points): 21 s on 16 vCPUs (AMD EPYC).", "Our DFT code, r²SCAN DFPT Γ-point phonons, permittivity and Born charges with their ground state (60 atoms, 12 k-points, further k-points of its own for the field's response): 6.9 min on 16 vCPUs (AMD EPYC).", "pydefect, finite-size charge corrections, 82 runs: 2 to 4 s each on 4 vCPUs, summing to 3.2 min.", "Our DFT code, r²SCAN relaxation of a supercell's atoms, to compare its spins, 2 runs (119 atoms, 1 k-point): 5.7 min (4 steps) and 11 min (spin-polarised, 6 steps) on 4 vCPUs (Intel Xeon).", "Its runs, timed or not, include those on the perfect crystal, and any on an element, but not those behind its hull of competing phases."]}}